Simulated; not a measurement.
{"formula": "CaIrTeO6", "space_group": "P-31c", "property": "magnetic ground state among collinear orders", "method": {"name": "r²SCAN", "program": "The DFT code, and the DFT code for spin–orbit coupling, in r²SCAN's locally collinear form", "known_error": "On insulators without a U in our tests, it told rightly whether a magnet has a net moment or is an antiferromagnet in 124 of 135, missed measured ordered moments by 0.4 μB on average, and gave an order to 9 of 22 that really have none. Its competing phases and elements may have used one too. Put on one zero, their energies agreed within 0.13 meV per atom in nine of ten, but about one magnetic run in fifty ended in another state."}, "notes": ["The moments are spins alone, and a site's is that within a sphere whose radius is about 0.4 of its atom's shortest bond. That holds only a third to three quarters of a 4d or 5d ion's spin.", "The values with spin–orbit coupling rest on a further run, with no atom moved and the spins started along c. All the others leave it out.", "The magnetic orders were compared without spin–orbit coupling, which is strong on Ir, and can change which is lowest."], "caution": "Some of these results are doubtful; see the notes after them.", "values": {"magnetic_order": "antiferromagnetic", "kind_of_order_is_decided_in_this_method": false, "net_moment_μB_per_formula_unit": 0.0, "site_moments_μB": {"Ir": [0.46, -0.46], "O": [0.12, -0.12, 0.0]}, "with_spin_orbit": {"sizes_of_spin_moments_μB": {"Ir": 0.3}}, "without_it_on_the_same_k_points": {"sizes_of_spin_moments_μB": {"Ir": 0.46}}, "list_of_orders": [{"order": "the ground state's order (spins opposed in none of the Ir–Ir pairs at 5.20 Å and all at 5.79 Å)", "energy_meV_per_magnetic_atom": -0.6}, {"order": "parallel spins", "energy_meV_per_magnetic_atom": 0}, {"order": "spins opposed in half of the Ir–Ir pairs at 5.20 Å and half at 5.79 Å", "energy_meV_per_magnetic_atom": 5.5}, {"order": "spins opposed in half of the Ir–Ir pairs at 5.20 Å and none at 5.79 Å", "energy_meV_per_magnetic_atom": 5.7}, {"order": "spins opposed in all of the Ir–Ir pairs at 5.20 Å and none at 5.79 Å", "energy_meV_per_magnetic_atom": 11.5}]}, "structure": {"cell": {"a": 5.228, "c": 9.957}, "sites": [["Ca", "2b", 0, 0, 0], ["Ir", "2c", "1/3", "2/3", 0.25], ["Te", "2d", "2/3", "1/3", 0.25], ["O", "12i", 0.0069, 0.3674, 0.6434]], "relaxed_in": "r²SCAN", "starting_structure": "a calculated one from the Alexandria database"}, "ground_state": {"method": "r²SCAN", "program": "The DFT code, and the DFT code for spin–orbit coupling, in r²SCAN's locally collinear form", "energy_above_hull_meV_per_atom": 33}, "notes_on_the_results": {"notes": ["By their coarse meshes of k-points, the list's energies can be several meV off.", "The runs in the list of orders may have filled the orbitals otherwise than the ground state, in which case their energies don't measure only the coupling of its spins.", "The magnetic order is undecided, since the lowest states are too close to rank with confidence. One of them has a net moment of 1.0 μB per formula unit, and the values are for another. Spins are parallel out to 5.23 Å, and opposed in all of the Ir–Ir pairs at 5.82 Å and in all at 7.83 Å. The spins form alternating (001) layers, 5.0 Å apart.", "This is the lowest state found from 15 collinear starts. The list's distances and energies, per Ir, are from rougher runs with fewer k-points, on one structure close to the final one. With the two compared states relaxed and with the full k-points, this state lies 0.6 meV per Ir below parallel spins. The gap depends on the order: in r²SCAN and on the same k-points, another state, with a net moment of 1.0 μB per formula unit, has a gap that is 0.12 eV narrower. The list leaves out further states, from +11.8 up.", "Parallel spins gain 55 meV per Ir on leaving the crystal's symmetry, under which the electrons share a degenerate level's orbitals equally. That comes from filling some of those orbitals rather than others, together with the distortion, and mostly from the filling if the atoms hardly move. The comparison of the orders allows for it.", "A distortion to a lower symmetry strains the crystal by up to 1.3% and shifts atoms by up to 0.05 Å, which is averaged out in the structure that is given. Before that averaging, Ir has 6 O (2 at 1.95, 2 at 2.02 and 2 at 2.03 Å).", "Without a U, the gap in r²SCAN of a compound with moments on an open d shell can be several times too narrow.", "The two runs' gaps are 0.38 eV with the coupling and 0.39 eV without it. The gap with the coupling is given as it stands, so its difference from the ground state's own gap includes the change of PAW data. The spins' common axis was held where it started, and another may be lower in energy.", "With spin–orbit coupling, Ir's spin density can point many ways within each atom, and r²SCAN has no unique form for that. The run with it takes the locally collinear form, which follows the spin's direction at each point. The gap and Ir's spin can depend strongly on that choice, and on the code. The projected form, which is the DFT code's default and takes only the spin along one axis, tends to give narrower gaps, and the multicollinear form wider ones. None is known to be the most accurate.", "The integral of the spin density's size, whatever its direction, is 1.04 μB per formula unit with the coupling and 1.07 without it."]}}